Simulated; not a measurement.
{"formula": "FeN", "space_group": "P6_3/mmc", "property": "band gap", "method": {"name": "HSE06, without phonons or spin–orbit coupling", "program": "dft", "known_error": "In our tests HSE06 left no gap in two magnets that are measured to have one of about 1 eV or more."}, "notes": ["The calculation keeps the crystal's symmetry, so it could miss a gap that needs orbitals or charges to order, or atoms to pair.", "The remaining notes are on the crystal's structure and ground state.", "A real form can lie above another if it is made at high pressure or temperature. DFT can also misrank two forms, as r²SCAN puts rutile above anatase, and hcp Co above bcc.", "r²SCAN can give a metal moments that are too large, or that the real one lacks, and can choose the wrong order."], "structure": {"cell": {"a": 2.819, "c": 5.039}, "sites": [["Fe", "2a", 0, 0, 0], ["N", "2c", "1/3", "2/3", 0.25]], "relaxed_in": "r²SCAN", "starting_structure": "a calculated one from the Materials Project"}, "values": {"band_gap_eV": 0.0}, "ground_state": {"method": "r²SCAN", "program": "dft", "energy_above_hull_meV_per_atom": 172, "band_gap_eV": 0.0, "magnetic_order": "antiferromagnetic"}, "notes_on_the_results": {"notes": ["The remaining notes are on the crystal's structure and ground state.", "The crystal lies 172 meV per atom above another structure of this formula, a measured one (COD 1535284) in space group F-43m."]}, "run_times": {"this_property": ["HSE06 single point with band energies, 2 runs (4 atoms, 600 k-points, spin-polarised): 2.1 min (bands at 8 k-points) and 2.2 min (bands at 10 k-points) on 16 vCPUs (AMD EPYC).", "PBEsol+U single point, 6 runs (4 atoms, 75 k-points, spin-polarised): 5 s each on 4 vCPUs (AMD EPYC), summing to 30 s.", "PBEsol+U search for the lowest filling of the orbitals (4 atoms, 75 k-points, spin-polarised, light settings): 2 s on 4 vCPUs (AMD EPYC).", "Together these used 72 vCPU-minutes."]}}